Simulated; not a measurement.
{"formula": "LaScO3", "space_group": "Pnma", "property": "core-level shift in X-ray photoemission", "of": {"line": "O 1s", "reference": "IrO₂, in space group 136"}, "method": {"name": "r²SCAN without spin–orbit coupling, with a core electron taken out of one atom in a supercell of 80 atoms, and the valence electrons relaxed (ΔSCF). Our own script subtracts the reference crystal's result", "program": "VASP 6.6.1, with our DFT code and pydefect 0.10.1 for a charged supercell's images", "known_error": "In our tests on 16 lines of oxides with a gap, 11 shifts were 0.4 to 1.5 eV above the measured ones, by 1.1 on average, and the others, which were Ti's and those of the narrow-gap Bi₂O₂Se, were up to 0.8 below them."}, "notes": ["The hole leaves the supercell charged. The screening part includes a correction of +0.44 eV for its periodic images, with the electrons' permittivity of 4.5 to 4.7 that our DFT code gives in r²SCAN.", "Counted from the valence band's top, as the known error's measurements of such crystals are too, a shift tells as much of that top as of the atom's charge. Counted from the Fermi level, as most spectra are, the line would lie higher by up to that top's real distance from the conduction band. The top is r²SCAN's, whose error differs between kinds of state, so a small shift between two crystals with unlike tops may be the functional's.", "The sites of O are numbered as the structure lists them, and a value without a site is the mean over its atoms.", "A positive shift is a higher binding energy than the reference's. The initial-state part is from the level's depth in the ground state, and the screening part is positive where the hole is screened less well than in the reference. Satellites, vibrations and surfaces are left out.", "The level's depth is from the crystal's own cell, and the screening part from two runs of the supercell with the same settings, with the hole and without. There the hole's atom is a species of its own, and the others may have softer PAW files.", "The reference was calculated at its measured structure.", "The remaining notes are on the crystal's structure and ground state.", "The gap in r²SCAN is typically 20 to 30% too narrow, by our tests."], "structure": {"cell": {"a": 5.796, "b": 8.097, "c": 5.678}, "sites": [["La", "4c", 0.0438, 0.25, 0.4891], ["Sc", "4a", 0, 0, 0], ["O", "4c", 0.4679, 0.25, 0.598], ["O", "8d", 0.2042, 0.5522, 0.7043]], "relaxed_in": "r²SCAN", "starting_structure": "a measured one from the Crystallography Open Database"}, "values": {"binding_energy_from_the_valence_band_top_eV": 527.36, "binding_energy_shift_eV": -2.64, "initial_state_part_eV": -4.02, "screening_part_eV": 1.39, "binding_energy_from_the_valence_band_top_by_site_eV": {"O1": 527.38, "O2": 527.36}, "binding_energy_shift_by_site_eV": {"O1": -2.62, "O2": -2.64}, "initial_state_part_by_site_eV": {"O1": -4.03, "O2": -4.02}, "screening_part_by_site_eV": {"O1": 1.4, "O2": 1.38}, "counted_from": "the valence band's top", "reference_counted_from": "the Fermi level"}, "ground_state": {"method": "r²SCAN", "program": "our DFT code", "energy_above_hull_meV_per_atom": 0, "magnetic_order": "none"}, "run_times": {"this_property": ["Our DFT code, r²SCAN DFPT permittivity and Born charges with their ground state (20 atoms, 36 k-points, further k-points of its own for the field's response): 14 s on 16 vCPUs (AMD EPYC).", "pydefect, image-charge correction: 2 s on 4 vCPUs (AMD EPYC).", "Its runs, timed or not, include those on its reference."]}}